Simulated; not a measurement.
{"formula": "GaZr5S8", "space_group": "C2/m", "property": "optical response and colour of a metal", "method": {"name": "r²SCAN", "program": "dft", "known_error": "In our tests on 21 metals, its reflectance near 633 nm missed the measured one by 4 percentage points in the median, but by 19 to 28 in copper, TiN and AuAl₂, and in an earlier test by 38 in VN."}, "notes": ["The spectrum is that of independent particles, without local fields or spin–orbit coupling. The free electrons' damping isn't calculated, but taken as 0.1 eV. The transitions between bands are smeared by 0.1 eV, and their lifetimes, which would smooth peaks and dips, are left out.", "A reflectance is a flat surface's at normal incidence, and the colour is that of its mirror reflection in daylight. They and ε are means over polarisations. The film is free-standing and has that mean ε, and the sunlight is AM1.5G. The sphere is far smaller than the wavelength, and a value for a range is a mean over photon energy. The dip is the lowest clear local minimum from 390 to 750 nm, and its place is only rough.", "The lowest plasmon is taken as the first energy at which ε₁ rises through zero with an ε₂ under 2, or under 5 if that zero is sharp. The strongest peak of energy loss can lie far higher. Over 8 eV ε₁ often grazes zero, so the plasmon can be many eV wide, and another zero could have counted. Its energy hasn't been tested against measurement."], "values": {"unscreened_plasma_energy_of_free_electrons_eV": 1.84, "least_unscreened_plasma_energy_over_polarisations_eV": 1.15, "polarisation_of_plasmon_and_onset": "in the direction in which the crystal conducts best", "lowest_plasmon_eV": 19.49, "interband_onset_eV": null, "reflectance_percent": {"450 nm": 26, "550 nm": 20, "633 nm": 22, "650 nm": 23}, "permittivity_at_633_nm": {"ε1": 2.6, "ε2": 4.0}, "dip_in_reflectance": {"wavelength_nm": 570, "reflectance_percent": 20}, "interband_ε2": {"0.5 eV": 40, "0.75 eV": 26, "1 eV": 21, "1.25 eV": 14, "1.5 eV": 7.4, "2 eV": 4.0, "3 eV": 6.2, "5 eV": 6.6}, "colour_CIELAB": {"L*": 54, "a*": 3, "b*": -8, "C*": 9}, "sunlight_absorbed_by_an_opaque_piece_percent": 61, "daylight_through_a_10_nm_film_percent": 65, "width_of_hyperbolic_range_eV": 0.0, "absorption_of_a_small_sphere_in_water_um2_per_um3": {"400 to 700 nm": 14, "700 to 1350 nm": 14}, "mean_interband_ε2_from_800_to_2500_nm": 20}, "structure": {"cell": {"a": 18.609, "b": 3.612, "c": 9.434, "beta": 104.03}, "sites": [["Ga", "2a", 0, 0, 0], ["Zr", "2d", 0, 0.5, 0.5], ["Zr", "4i", 0.1649, 0, 0.4904], ["Zr", "4i", 0.206, 0, 0.8494], ["S", "4i", 0.0759, 0, 0.6648], ["S", "4i", 0.2598, 0, 0.329], ["S", "4i", 0.3396, 0, 0.0012], ["S", "4i", 0.4116, 0, 0.6736]], "relaxed_in": "r²SCAN", "starting_structure": "a guess, made by putting other elements into a known structure and scaling its cell"}, "ground_state": {"method": "r²SCAN", "program": "dft", "energy_above_hull_meV_per_atom": 111, "magnetic_order": "none"}, "notes_on_the_results": {"notes": ["The free electrons' plasma energy is 1.84 eV (2.6 along b, 1.5 at 32° from a and 1.1 at 46° from c). The plasmon is given for light polarised in the direction in which the crystal conducts best. That polarisation's ε₁ first rises through zero at 1.93 eV, but with an ε₂ of 4.1 that is too damped to count as a plasmon. With such a loss a zero counts only if its width is under a fifth of its energy, and this one's width is 0.72 eV. The lowest zero that is sharp, or has little loss, is the plasmon at 19.49 eV.", "Up to 8 eV, the mean ε₂ of the transitions between bands has local peaks of 6.7 at 3.4 eV and 8.2 at 6.0 eV. For light polarised in the direction in which the crystal conducts best, the ε₂ of the transitions between bands is already over 1 at 0.3 eV, the lowest energy that is looked at, so no onset is given. A clear window, in which it stays under 1 just above the plasmon, is looked for only where the plasmon lies under 5 eV.", "At 633 nm, by axis, ε is 0.29 + 3.9i along b, 2.9 + 3.2i perpendicular to the bc plane and 4.5 + 5.0i along c. Depending on the polarisation, the reflectance runs from 15 to 26%, a contrast of 11 points.", "Between 0.5 and 5 eV, a small sphere of it in water absorbs with its most prominent peak at 1.64 eV, where its cross-section for each volume is 26 μm² per μm³ and ε is −3.8 + 5.3i for the polarisation that absorbs most. By 5 eV that cross-section has risen further, to 33. The sphere's plasmon needs ε₁ near −3.5 and a small ε₂.", "From 0.3 eV, the lowest energy that is looked at, to 1.11 eV, ε₁ is negative for one polarisation and positive for another, and that is the widest of several such stretches. But to count as hyperbolic it has to be larger in size than ε₂ in both, and no such range is 0.05 eV wide. Within that stretch it comes nearest at 0.30 eV, where ε is −42 + 61i along b and 33 + 58i at 51° from c."]}, "run_times": {"this_property": ["r²SCAN single point with independent-particle optics (14 atoms, 192 k-points, 96-point k-mesh for the optics, 174 bands, k·p interpolation between the k-points): 41 s on 16 vCPUs (AMD EPYC)."]}}